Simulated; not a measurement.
{"formula": "LaHf5", "space_group": "P-62m", "property": "Bader charges", "method": {"name": "r²SCAN, with Bader's analysis of the density", "program": "our DFT code", "known_error": "In our tests on over 100 crystals, our DFT code's and VASP's mean charges of an element differed by 0.01 e in the median, and by about 0.3 e at most, in perchlorates, where our DFT code's match a calculation with all the electrons."}, "notes": ["Sites are numbered by element in the order of the structure's list, and are given only where an element's atoms differ by 0.05 e or more.", "A Bader charge is not an oxidation state: in a salt it's usually smaller, and in an alloy it also counts how the atoms share the space.", "Our own script averages the atoms' charges, and gives any maximum of the density on a bond between two like atoms of a non-metal or metalloid to those atoms.", "Electrons between the atoms, as in an electride, count as an atom's unless the density has a maximum there.", "The values leave out spin–orbit coupling."], "structure": {"cell": {"a": 5.683, "c": 5.206}, "sites": [["La", "1a", 0, 0, 0], ["Hf", "2c", "1/3", "2/3", 0], ["Hf", "3g", 0.3661, 0, 0.5]], "relaxed_in": "r²SCAN", "starting_structure": "a calculated one from the Open Quantum Materials Database"}, "values": {"mean_charges_e": {"La": 0.59, "Hf": -0.12}, "charges_of_unlike_sites_e": {"Hf1": -0.05, "Hf2": -0.16}, "mean_basin_volumes_Å3": {"La": 24.3, "Hf": 24.3}}, "ground_state": {"method": "r²SCAN", "program": "our DFT code", "energy_above_hull_meV_per_atom": 160, "magnetic_order": "none"}, "run_times": {"this_property": ["Our DFT code, r²SCAN single point with Bader charges (6 atoms, 810 k-points): 92 s on 4 vCPUs (Intel Xeon)."]}}